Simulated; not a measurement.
{"formula": "Cs2Sc2Sb2O7", "space_group": "P-3m1", "property": "refractive index and optical absorption", "method": {"name": "r²SCAN by independent particles, moved to HSE06's gap, without excitons, local fields, phonons or spin–orbit coupling", "program": "dft", "known_error": "In our tests on 54 crystals with direct gaps over 1.2 eV, it missed the refractive index measured below the gap by 3% on average, while Abbe numbers were about a quarter too high, and absorption near the edge was often only half the measured."}, "notes": ["If p, d or f levels of Sb form a band edge, spin–orbit coupling mixes them, which can shrink the spread between polarisations.", "The remaining notes are on the crystal's structure and ground state.", "The gap in r²SCAN is typically 20 to 30% too narrow, by our tests."], "values": {"refractive_index_at_long_wavelengths": 1.77, "electronic_permittivity": 3.14, "refractive_index_at_589_nm": 1.81, "refractive_index_at_589_nm_by_polarisation": {"across c": 1.82, "along c": 1.78}, "birefringence_at_long_wavelengths": 0.032, "birefringence_at_589_nm": 0.039, "abbe_number": 28, "onset_of_direct_absorption_at_1_per_μm_eV": 4.84, "onset_above_band_gap_eV": 0.18, "onset_of_direct_absorption_at_10_per_μm_eV": 4.97, "direct_absorption_at_589_nm_per_μm": 0, "efficiency_of_an_ideal_solar_cell_0.5_μm_thick_by_direct_absorption_percent": 0.0}, "structure": {"cell": {"a": 6.16, "c": 8.994}, "sites": [["Cs", "2d", "1/3", "2/3", 0.4033], ["Sc", "2c", 0, 0, 0.211], ["Sb", "2d", "1/3", "2/3", 0.831], ["O", "1a", 0, 0, 0], ["O", "6i", 0.1775, 0.8225, 0.7169]], "relaxed_in": "r²SCAN", "starting_structure": "a calculated one from the Open Quantum Materials Database"}, "ground_state": {"method": "r²SCAN", "program": "dft", "energy_above_hull_meV_per_atom": 61, "magnetic_order": "none"}, "notes_on_the_results": {"notes": ["Every transition is moved up by 0.74 eV, which makes the least direct gap 4.84 eV, as in HSE06. The band gap in HSE06 is 4.66 eV, and without phonons nothing is absorbed between the two.", "The transition across r²SCAN's least direct gap, at K, is allowed: its Kane energy 2|p|²/m is 1.73 eV, as a mean over polarisations (2.6 across c and 0.00 along c). That is summed over the 2 transitions within about 0.03 eV of the lowest.", "Some polarisation reaches 1 per μm at 4.84 eV, and at 5.03 eV all of them do, a spread of 0.19 eV. By axis, it is first reached at 4.84 eV across c and 5.03 eV along c.", "Up to 12 eV, the mean ε₂, smoothed by 0.1 eV, has 5 peaks, of which the lowest in energy and the most prominent are 2.8 at 5.3 eV, 4.2 at 7.6 eV, 5.0 at 8.4 eV and 3.2 at 9.9 eV.", "The onsets share the error of HSE06's gap. In our tests on crystals other than halides to which it gave 4 to 6 eV, HSE06 missed 14 measured band gaps by 0.4 eV on average, nearly always too narrow, and 28 edges of absorption by as much, either way."]}, "run_times": {"this_property": ["HSE06 single point with band energies (13 atoms, 18 k-points, bands at 2 k-points): 14 s on 16 vCPUs (Intel Xeon).", "r²SCAN single point with independent-particle optics (13 atoms, 72 k-points, 122 bands, k·p interpolation between the k-points): 37 s on 4 vCPUs (Intel Xeon).", "r²SCAN single point with independent-particle optics (13 atoms, 72 k-points, 1 k-point for the optics, 39 empty bands): 15 s on 4 vCPUs (Intel Xeon).", "Together these used 7.2 vCPU-minutes."]}}